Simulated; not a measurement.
{"formula": "MgZr2Ta", "space_group": "Pmmm", "property": "Bader charges", "method": {"name": "r²SCAN, with Bader's analysis of the density", "program": "our DFT code", "known_error": "In our tests on over 100 crystals, our DFT code's and VASP's mean charges of an element differed by 0.01 e in the median, and by about 0.3 e at most, in perchlorates, where our DFT code's match a calculation with all the electrons."}, "notes": ["A Bader charge is not an oxidation state: in a salt it's usually smaller, and in an alloy it also counts how the atoms share the space.", "Our own script averages the atoms' charges, and gives any maximum of the density on a bond between two like atoms of a non-metal or metalloid to those atoms.", "Electrons between the atoms, as in an electride, count as an atom's unless the density has a maximum there.", "The values leave out spin–orbit coupling."], "caution": "Some of these results are doubtful; see the notes after them.", "values": {"mean_charges_e": {"Mg": null, "Zr": 0.31, "Ta": -1.34}, "mean_basin_volumes_Å3": {"Mg": 11.2, "Zr": 22.5, "Ta": 28.1}, "electrons_outside_the_atoms_per_formula_unit": null}, "structure": {"cell": {"a": 3.183, "b": 3.76, "c": 7.17}, "sites": [["Mg", "1a", 0, 0, 0], ["Zr", "2t", 0.5, 0.5, 0.2669], ["Ta", "1c", 0, 0, 0.5]], "relaxed_in": "r²SCAN", "starting_structure": "a calculated one from the Alexandria database"}, "ground_state": {"method": "r²SCAN", "program": "our DFT code", "energy_above_hull_meV_per_atom": 111, "magnetic_order": "none"}, "notes_on_the_results": {"notes": ["The density has maxima away from the nuclei, whose 0.19 electrons per formula unit belong to no atom.", "Some are so faint that a small change of the density could remove them. Mg has +0.90 e with them and about +0.72 without, so its charge is not settled."]}, "run_times": {"this_property": ["Our DFT code, r²SCAN single point with Bader charges (4 atoms, 2,464 k-points): 42 s on 4 vCPUs (Intel Xeon)."]}}